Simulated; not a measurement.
{"property": "capture of carriers at a defect's level", "host": "diamond", "formula": "C", "space_group": "Fd-3m", "defect": "As on a site of C next to Mg on a site of C", "symbol": "As_C–Mg_C", "level": "(0/-1)", "series": ["Capture at the levels of As_C–Mg_C in diamond", "Capture at the (0/-1) level of As_C in diamond, alone and with a neighbouring defect", "Capture at the (0/-1) level of Mg_C in diamond, alone and with a neighbouring defect"], "method": "Every value is calculated by DFT, and not measured, in our plane-wave PAW DFT code. Each is under its method's name: the screened hybrid HSE06; DD-r²SCAN, which is r²SCAN with a share of 1/ε∞ = 0.173 of unscreened exact exchange; the middle-range hybrid HISS; or plain r²SCAN, whose gap is too narrow. The cell has 216 sites, on r²SCAN's lattice, with a shifted 2×2×2 k-mesh and smooth cutoffs centred on 390 eV (HSE06, DD-r²SCAN, HISS and r²SCAN). Each charge's start came from a search of many sites, shapes and spins in r²SCAN and HSE06, on an earlier build. HSE06 relaxed those starts. To find two states that a downhill path joins, one charge's structure is then given the other charge and relaxed. Each method relaxed both states at those spins, and followed each along the line through the minima, with closed shells kept unpolarised. Lower electronic states were searched for at both minima's structures, and not at the other points. The points take a looser SCF tolerance than the default, which moved a test's energy by under 0.2 meV. Where the carrier leaves its orbital on the defect, the difference of the two curves is extended as a straight line. Levels have Kumagai and Oba's correction (Phys. Rev. B 89, 195205), and count from that method's own band edges. Cross-sections follow Alkauskas, Yan and Van de Walle (Phys. Rev. B 90, 075202), on each method's anharmonic curves. All take HSE06's electron–phonon coupling with the bands within 26 meV of the edge, uncorrected for the cell's charge, and a point charge's Sommerfeld factor at HSE06's harmonic mean mass. That analysis is by our own code. There is no spin–orbit coupling, dispersion term, vibrational entropy or narrowing of the gap by vibrations.", "lab_check": {"result": "This kind missed most of the marks that were set before it was compared with measurements. Only its levels passed. The figures are HSE06's, mostly for Si, Ge and GaN, and no gate oxide or silicon nitride was checked.", "levels": "Passed in HSE06 and DD-r²SCAN, and missed in the other two. 55 of 57 were found, and missed by 0.13 eV on average (10% of the gap), and by up to 0.67. DD-r²SCAN's missed by 0.13, HISS's by 0.18 and r²SCAN's by 0.28. Differences within a host missed by 0.14 eV, which is 90% of their mean size, though those over 0.2 eV had the right sign in 93% of pairs. The only three in oxides (Ga₂O₃ and ZnO) were all about 0.4 eV too shallow (34 to 71% of their depth). HSE06's gaps of GaN and AlN are 8% too narrow, and the other hybrids' 5 to 16% too wide. Oxides' gaps may be further off.", "relaxation_energies": "Missed. 20 were too large by 0.17 eV on average (53% of the measured mean), as an offset and not a factor, and the other hybrids' were larger still. In GaN about 0.07 eV of that comes from how the measured ones are defined. Changes within a host were good to 28%, and those over 0.1 eV had the right sign in 96% of pairs. Ten phonon energies were 37% too low, largely as they leave out the ions beyond the cell.", "light": "Missed. All 16 energies were too low, by 0.45 eV on average (17%; DD-r²SCAN's missed by 12% and HISS's by 11%) and by up to 1.3 in ZnO, though changes over 0.2 eV within a host all had the right sign. Ten widths in GaN were within 11% on average, but their order was unreliable.", "cross_sections": "Missed badly. 30 of 44 got a value. The 16 that release under three times their relaxation energy were off by a median factor of 10, and by up to 10⁵. The other 14 were off by a median factor of about 6,000, and by up to 10¹⁰ or more, nearly all too low, as were all 7 at attractive centres.", "barriers": "Missed. The cross-sections' own had a value for only 11, which missed by 0.02 eV on average, or as much as their size. Of the 16 classical barriers on the curves, 8 were under 0.1 eV, and the rest were 0.12 to 2.3 eV. So a high barrier or a small cross-section here doesn't show that the real capture is slow."}, "known_error": "A random sample, of 69 levels of 25 defects, was repeated in HSE06 in a cell about twice as large, at one k-point. In gaps over 2 eV the levels moved by 0.3% of the gap on average, the relaxation energies by 1.5% of their mean and the barriers by 5% of theirs. In narrower gaps those were 1.3%, 7% and 27%, the last mostly in a few cases. Cross-sections typically moved under twofold, but at worst by over 10⁵ (in Ge). By the later, fuller set of those repeats, about one in nine distances between the minima, and one in seven Huang–Rhys factors, moved by 10% or more. Searching 26 crossings in all coordinates changed their barriers by about 20% of their mean, and lowered 5 by over 0.1 eV. In a small cell, VASP's HSE06 repeated 172 sums of the two relaxation energies to 0.3% of their mean in the wider gaps, and to 0.5% in the narrower. In one more it ended in another electronic state, and was 55% higher. A barrier that rests on an extended curve is rough. Searching 61 defects again, with three times the random moves, found a lower state at 7 of their 183 stable charges (4%).", "definitions": "Q is the mass-weighted distance along the straight line from the higher charge's minimum (x = 0) to the lower's (x = 1). A charge's relaxation energy is its energy at the other's structure above its own minimum. Its phonon energy is from the cell's curvature along Q about that minimum, and its Huang–Rhys factor counts the phonons in its relaxation. A barrier on the curves is the least classical energy at which the two states meet, with the carrier at its band's edge. Tunnelling or a crossing off the line can make a real activation energy far lower, and a repulsive centre's field adds to it. Marcus's is (released − λ)²/4λ, for the mean relaxation energy λ, where the two are within twofold. A capture is inverted if it releases more than the final charge's relaxation energy. Light's energies are vertical ones, between the level and that band's edge. They're given where they lie in the gap and both charges keep the carrier on the defect, and don't show that it glows. A width is at half height, for a Gaussian. It takes one vibration along the line for all those in the cell, and so is narrower than they would give wherever soft and stiff ones both take part. A cross-section is for direct capture by many phonons alone, into one final structure, and is the coefficient over √(3kT/m), with the density-of-states mass. It leaves out capture through excited or hydrogen-like states, other vibrations, Auger capture and light, so a real one can be far larger. The carrier is taken to be in its band, though many oxides trap holes by themselves. A host's atom between the sites, with an empty site beside it, has sometimes just swung aside by about 1 Å, with its bonds whole. A small v is a vacancy.", "band_gap_eV": {"HSE06": 5.29, "DD-r²SCAN": 5.59, "HISS": 6.02, "r²SCAN": 4.36}, "level_above_valence_band_eV": {"HSE06": 3.23, "DD-r²SCAN": 3.39, "HISS": 3.52, "r²SCAN": 2.8}, "distance_between_the_minima_u½Å": {"HSE06": 1.12, "DD-r²SCAN": 1.11, "HISS": 1.21, "r²SCAN": 1.02}, "longest_move_of_an_atom_Å": {"HSE06": 0.12, "DD-r²SCAN": 0.12, "HISS": 0.13, "r²SCAN": 0.11}, "states": [{"charge": 0, "net_spin_μB": 1, "structure_in_HSE06": "One As lies 0.31 Å from a 4-fold site of C, with 3 C at 1.83 Å and 1 Mg at 2.20 Å. One Mg lies 0.97 Å from a 4-fold site of C, with 9 C at 1.82 to 2.19 Å and 1 As at 2.20 Å. Those two atoms are 2.20 Å apart.", "relaxation_energy_eV": {"HSE06": 0.33, "DD-r²SCAN": 0.34, "HISS": 0.38, "r²SCAN": 0.29}, "phonon_energy_meV": {"HSE06": 48, "DD-r²SCAN": 49, "HISS": 48, "r²SCAN": 49}, "Huang_Rhys_factor": {"HSE06": 6.8, "DD-r²SCAN": 6.9, "HISS": 7.8, "r²SCAN": 5.9}}, {"charge": -1, "net_spin_μB": 0, "structure_in_HSE06": "One As lies on a 4-fold site of C, with 3 C at 1.81 Å and 1 Mg at 2.16 Å. One Mg lies 0.84 Å from a 4-fold site of C, with 9 C at 1.81 to 2.27 Å and 1 As at 2.16 Å. Those two atoms are 2.16 Å apart.", "relaxation_energy_eV": {"HSE06": 0.36, "DD-r²SCAN": 0.37, "HISS": 0.41, "r²SCAN": 0.31}, "phonon_energy_meV": {"HSE06": 49, "DD-r²SCAN": 49, "HISS": 48, "r²SCAN": 50}, "Huang_Rhys_factor": {"HSE06": 7.3, "DD-r²SCAN": 7.4, "HISS": 8.6, "r²SCAN": 6.2}}], "electron_capture": {"reaction": "As_C–Mg_C(0) + e⁻ → As_C–Mg_C(-1)", "centre": "neutral", "energy_released_eV": {"HSE06": 2.06, "DD-r²SCAN": 2.2, "HISS": 2.49, "r²SCAN": 1.56}, "barrier_on_the_curves_eV": {"HSE06": "over 2.5", "DD-r²SCAN": "over 2.5", "HISS": "over 2.5", "r²SCAN": 1.52}, "Marcus's_barrier_eV": {"HSE06": 2.16, "DD-r²SCAN": 2.43, "HISS": "over 2.5", "r²SCAN": 1.32}, "emitted_light_eV": {"HSE06": 1.7, "DD-r²SCAN": 1.83, "HISS": 2.08, "r²SCAN": 1.25}, "its_width_at_0_K_eV": {"HSE06": 0.32, "DD-r²SCAN": 0.32, "HISS": 0.34, "r²SCAN": 0.3}, "absorbed_light_that_frees_the_carrier_eV": {"HSE06": 2.39, "DD-r²SCAN": 2.53, "HISS": 2.87, "r²SCAN": 1.85}, "doubts_on_the_cross_section": "In HSE06 the capture releases over three times its relaxation energy, where one vibration gives far too little, and other routes usually take over.", "direct_multiphonon_cross_section_at_300_K_cm²": {"HSE06": "under 1e-24", "DD-r²SCAN": "under 1e-24", "HISS": "under 1e-24", "r²SCAN": "under 1e-24"}, "in_HSE06": {"coupling_eV_per_u½Å": 0.023, "coupling_taken_at": "As_C–Mg_C(-1)", "Sommerfeld_factor_at_300_K": 1.0}}, "hole_capture": {"reaction": "As_C–Mg_C(-1) + h⁺ → As_C–Mg_C(0)", "centre": "attractive", "energy_released_eV": {"HSE06": 3.23, "DD-r²SCAN": 3.39, "HISS": 3.52, "r²SCAN": 2.8}, "barrier_rests_on_an_extended_curve_in": "HSE06, DD-r²SCAN, HISS and r²SCAN", "barrier_on_the_curves_eV": {"HSE06": "over 2.5", "DD-r²SCAN": "over 2.5", "HISS": "over 2.5", "r²SCAN": "over 2.5"}, "Marcus's_barrier_eV": {"HSE06": "over 2.5", "DD-r²SCAN": "over 2.5", "HISS": "over 2.5", "r²SCAN": "over 2.5"}, "emitted_light_eV": {"HSE06": 2.91, "DD-r²SCAN": 3.05, "HISS": 3.15, "r²SCAN": 2.51}, "its_width_at_0_K_eV": {"HSE06": 0.28, "DD-r²SCAN": 0.28, "HISS": 0.3, "r²SCAN": 0.27}, "absorbed_light_that_frees_the_carrier_eV": {"HSE06": 3.59, "DD-r²SCAN": 3.75, "HISS": 3.94, "r²SCAN": 3.11}, "doubts_on_the_cross_section": "In HSE06 the capture releases over three times its relaxation energy, where one vibration gives far too little, and other routes usually take over. An attractive centre often captures much faster through its hydrogen-like states.", "direct_multiphonon_cross_section_at_300_K_cm²": {"HSE06": "under 1e-24", "DD-r²SCAN": "under 1e-24", "HISS": "under 1e-24", "r²SCAN": "under 1e-24"}, "in_HSE06": {"coupling_eV_per_u½Å": 0.0082, "coupling_taken_at": "As_C–Mg_C(0)", "Sommerfeld_factor_at_300_K": 16.0}}, "agreement_between_methods": {"the_level_lies": {"in the gap's upper half": "HSE06, DD-r²SCAN, HISS and r²SCAN"}, "the_lower_barrier_on_the_curves_is": {"neither, within 0.05 eV or both too high": "HSE06, DD-r²SCAN and HISS", "the electron's": "r²SCAN"}, "the_electron's_capture_is": {"inverted": "HSE06, DD-r²SCAN, HISS and r²SCAN"}, "the_hole's_capture_is": {"inverted": "HSE06, DD-r²SCAN, HISS and r²SCAN"}, "range_of_λ_among_the_hybrids_as_percent_of_its_mean": 15}, "atoms_in_HSE06": {"orbital_that_takes_the_carrier": "By Löwdin's projections at x = 0.5 and one k-point, which can make like atoms differ, it has 33% on As1 (mostly p), 13% on C3 (mostly p), 13% on C2 (mostly p) and 13% on C1 (mostly p), and 3% on the half of the atoms that is furthest from the defect.", "bonds_and_near_distances_that_change_most_Å_from_0_to_-1": ["C10–Mg1 2.186 → 2.275", "C11–Mg1 2.186 → 2.275", "C12–Mg1 2.186 → 2.274", "C7–Mg1 1.919 → 1.995", "C9–Mg1 1.919 → 1.995", "C8–Mg1 1.919 → 1.995"], "columns": "atom | place at x = 0, in Å from the defect's middle | move to x = 1, in Å | moments at x = 0 and 1, in μB", "nearest_atoms": ["As1 | 0.64 -0.64 0.64 | 0.05 -0.05 0.05 | 0.23 0.00", "Mg1 | -0.64 0.64 -0.64 | 0.07 -0.07 0.07 | 0.05 0.00", "C1 | -1.09 -1.07 -1.09 | -0.05 0.01 -0.05 | 0.11 0.00", "C2 | -1.09 1.09 1.07 | -0.05 0.05 -0.01 | 0.11 0.00", "C3 | 1.07 1.09 -1.09 | -0.01 0.05 -0.05 | 0.11 0.00", "C4 | 1.79 -1.79 -0.20 | 0.02 -0.02 0.01 | 0.02 0.00", "C5 | -0.20 -1.79 1.79 | 0.01 -0.02 0.02 | 0.02 0.00", "C6 | 1.79 0.20 1.79 | 0.02 -0.01 0.02 | 0.02 0.00", "C7 | -1.91 -0.01 -1.91 | 0.00 0.01 0.00 | 0.02 0.00", "C8 | 0.01 1.91 -1.91 | -0.01 0.00 0.00 | 0.02 0.00", "C9 | -1.91 1.91 0.01 | 0.00 0.00 -0.01 | 0.02 0.00", "C10 | -2.78 0.95 -0.95 | 0.01 0.01 -0.01 | 0.00 0.00", "C11 | -0.95 0.95 -2.78 | -0.01 0.01 0.01 | 0.00 0.00", "C12 | -0.95 2.78 -0.95 | -0.01 -0.01 -0.01 | 0.00 0.00"]}, "curves_in_HSE06": {"columns": "x | Q in u½Å | the cell's energy in eV above its own minimum, of As_C–Mg_C(0) | of As_C–Mg_C(-1). Brackets mark a point that the curve leaves out, as one charge's electrons are changing their state there or before it, and a dash one that wasn't obtained.", "points": ["-2.55 | -2.85 | 2.605 | 4.678", "-1.90 | -2.13 | 1.411 | 3.113", "-1.28 | -1.43 | 0.615 | 1.897", "-0.64 | -0.72 | 0.149 | 0.974", "0.00 | 0.00 | 0.000 | 0.357", "0.25 | 0.28 | 0.021 | 0.200", "0.50 | 0.56 | 0.084 | 0.089", "0.75 | 0.84 | 0.187 | 0.022", "1.00 | 1.12 | 0.327 | 0.000", "1.63 | 1.82 | 0.841 | 0.140", "2.30 | 2.57 | 1.639 | 0.606", "2.96 | 3.31 | (2.569) | 1.412", "3.63 | 4.06 | – | 2.618"]}, "repeats": {"HSE06_in_96_sites_at_one_k_point": {"level_above_valence_band_eV": 3.19, "distance_u½Å": 1.06, "relaxation_energies_eV": [0.31, 0.34], "barriers_eV": {"electron": "over 2.5", "hole": "over 2.5"}, "sum_of_that_cell's_own_two_relaxation_energies_at_those_structures_eV": {"HSE06 in our DFT code": 0.65, "HSE06 in VASP 6.6.1, at 600 eV": 0.646, "the RPA on HSE06's orbitals, in our DFT code, for which one k-point is rough, above all in a narrow gap": 0.663}}, "HSE06_in_512_sites_at_one_k_point": {"level_above_valence_band_eV": 3.23, "distance_u½Å": 1.13, "relaxation_energies_eV": [0.33, 0.36], "barriers_eV": {"electron": "over 2.5", "hole": "over 2.5"}, "cross_sections_at_300_K_cm²": {"electron": "under 1e-24", "hole": "under 1e-24"}}}, "host_crystal": {"primitive_cell_Å": ["0.0000 1.7799 -1.7799", "-1.7799 -1.7799 0.0000", "0.0000 1.7799 1.7799"], "supercell_matrix": [[-3, 0, 3], [-3, 0, -3], [-3, -6, -3]], "nearest_image_Å": 10.7, "means_over_directions_in_r²SCAN": {"optical_permittivity": 5.78, "static_permittivity": 5.78}, "masses_of_one_band_and_valley_in_HSE06": {"electron": {"density_of_states": 0.48, "harmonic_mean": 0.37}, "hole": {"density_of_states": 0.61, "harmonic_mean": 0.33}}}, "run_times": ["HSE06 relaxation and search for lower electronic states in our DFT code, 3 runs (216 atoms): 24 to 31 s each on one H100.", "HSE06 in our DFT code: both charges' relaxations, the points of both curves, and the searches for lower electronic states, 3 runs (96 to 512 atoms): 110 to 460 s each on one H100.", "HSE06 relaxation of the perfect supercell, and band edges in the primitive cell, in our DFT code (216 atoms): 9 s on one H200.", "HSE06 electron–phonon couplings with the band edges in our DFT code, 2 runs (216 to 512 atoms): 108 to 383 s each on one H100.", "DD-r²SCAN in our DFT code: both charges' relaxations, the points of both curves, and the searches for lower electronic states (216 atoms): 310 s on one H100.", "DD-r²SCAN relaxation of the perfect supercell, and band edges in the primitive cell, in our DFT code (216 atoms): 15 s on one H200.", "HISS in our DFT code: both charges' relaxations, the points of both curves, and the searches for lower electronic states (216 atoms): 298 s on one H100.", "HISS relaxation of the perfect supercell, and band edges in the primitive cell, in our DFT code (216 atoms): 27 s on one H200.", "r²SCAN in our DFT code: both charges' relaxations, the points of both curves, and the searches for lower electronic states (216 atoms): 1,028 s on 32 vCPUs (AMD EPYC 9755).", "r²SCAN relaxation of the perfect supercell, and band edges in the primitive cell, in our DFT code (216 atoms): 27 s on 32 vCPUs (Intel Xeon).", "HSE06 relaxation of the perfect supercell, and band edges in the primitive cell, in our DFT code, 2 runs (96 to 512 atoms): 13 to 14 s each on one H100.", "two points in the RPA on HSE06's orbitals in our DFT code, in the small cell, 2 runs (96 atoms): 47 to 79 s each on one H100."]}